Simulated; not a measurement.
{"formula": "Mg6Zn7", "space_group": "R-3m", "property": "optical response and colour of a metal", "method": {"name": "r²SCAN", "program": "dft", "known_error": "In our tests on 21 metals, its reflectance near 633 nm missed the measured one by 4 percentage points in the median, but by 19 to 28 in copper, TiN and AuAl₂, and in an earlier test by 38 in VN."}, "notes": ["The spectrum is that of independent particles, without local fields or spin–orbit coupling. The free electrons' damping isn't calculated, but taken as 0.1 eV. The transitions between bands are smeared by 0.1 eV, and their lifetimes, which would smooth peaks and dips, are left out.", "A reflectance is a flat surface's at normal incidence, and the colour is that of its mirror reflection in daylight. They and ε are means over polarisations. The film is free-standing and has that mean ε, and the sunlight is AM1.5G. The sphere is far smaller than the wavelength, and a value for a range is a mean over photon energy.", "The lowest plasmon is taken as the first energy at which ε₁ rises through zero with an ε₂ under 2, or under 5 if that zero is sharp. The strongest peak of energy loss can lie far higher. Over 8 eV ε₁ often grazes zero, so the plasmon can be many eV wide, and another zero could have counted. Its energy hasn't been tested against measurement."], "structure": {"cell": {"a": 5.149, "c": 29.175}, "sites": [["Mg", "6c", 0, 0, 0.1665], ["Mg", "6c", 0, 0, 0.3493], ["Mg", "6c", 0, 0, 0.4514], ["Zn", "3a", 0, 0, 0], ["Zn", "18h", 0.1653, 0.8347, 0.7408]], "relaxed_in": "r²SCAN", "starting_structure": "a calculated one from the Alexandria database"}, "values": {"unscreened_plasma_energy_of_free_electrons_eV": 6.16, "least_unscreened_plasma_energy_over_polarisations_eV": 5.8, "polarisation_of_plasmon_and_onset": "along c", "lowest_plasmon_eV": 11.87, "interband_onset_eV": null, "reflectance_percent": {"450 nm": 83, "550 nm": 84, "633 nm": 83, "650 nm": 83}, "permittivity_at_633_nm": {"ε1": -35, "ε2": 26}, "interband_ε2": {"0.5 eV": 147, "0.75 eV": 96, "1 eV": 80, "1.25 eV": 64, "1.5 eV": 49, "2 eV": 24, "3 eV": 7.2, "5 eV": 1.5}, "plasmonic_quality_−ε1/ε2_at_633_nm": 1.4, "colour_CIELAB": {"L*": 93, "a*": 0, "b*": 0, "C*": 0}, "sunlight_absorbed_by_an_opaque_piece_percent": 17, "daylight_through_a_10_nm_film_percent": 13, "width_of_hyperbolic_range_eV": 0.0, "absorption_of_a_small_sphere_in_water_um2_per_um3": {"400 to 700 nm": 6.0, "700 to 1350 nm": 1.7}, "mean_interband_ε2_from_800_to_2500_nm": 84}, "ground_state": {"method": "r²SCAN", "program": "dft", "energy_above_hull_meV_per_atom": 17, "magnetic_order": "none"}, "notes_on_the_results": {"notes": ["The free electrons' plasma energy is 6.16 eV (5.8 across c and 6.8 along c). The plasmon is given for light polarised along c, where the crystal conducts best. With the transitions between bands, the lowest plasmon lies at 11.87 eV, where that polarisation's ε₁ rises through zero and ε₂, with the free electrons' part, is 0.37.", "For light polarised along c, the ε₂ of the transitions between bands is already over 1 at 0.3 eV, the lowest energy that is looked at, so no onset is given. A clear window, in which it stays under 1 just above the plasmon, is looked for only where the plasmon lies under 5 eV.", "At 633 nm, depending on the polarisation, it reflects 82% across c and 86% along c, a contrast of 4 points.", "The absorption of a small sphere of it in water has no strong, clear peak between 0.5 and 5 eV, but rises to 124 μm² per μm³ by 5 eV. The sphere's plasmon needs ε₁ near −3.5 and a small ε₂."]}, "run_times": {"this_property": ["r²SCAN single point with independent-particle optics (13 atoms, 338 k-points, 169-point k-mesh for the optics, 141 bands, k·p interpolation between the k-points): 93 s on 4 vCPUs (AMD EPYC)."]}}